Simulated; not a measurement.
{"formula": "YAl3N4", "space_group": "Cm", "property": "a dopant's or impurity's charge states, levels and formation energy", "of": {"defect": "interstitial Ru"}, "series": ["Guests between the atoms in YAl3N4 (Cm)", "Ru between the atoms in different crystals"], "results": {"r²SCAN": {"method": {"name": "r²SCAN supercell at one k-point, searched from several starting structures in PBEsol, with more supplied afterwards, corrected for its size, and set against HSE06's band edges, with the energies of the states that are stable or nearly so from a larger supercell of 144 atoms", "program": "VASP 6.6.1 for the supercells and the alignment of the band edges, and our DFT code for the host's permittivities, gap in HSE06 and competing phases, with our own scripts for the search, the relaxations and the size correction", "known_error": "As it's run here, against 10 measured levels of interstitials (all in Si or Ge), this method was 0.08 eV off on average, or 7% of the gap (18% at worst), where guessing mid-gap is 27% off. Any that it didn't find in the gap (2) count as at its edge. That passed our mark. As it's run here, against 33 measured levels of 4d and 5d metals on a site (21 in Si or Ge), this method was 0.18 eV off on average, or 14% of the gap (35% at worst), and mostly too high, where guessing mid-gap is 26% off. Any that it didn't find in the gap (5) count as at its edge. That passed our mark. The tests of the method as it's run here weren't blind: the calculation, and our rules for which values count, were refined after results on those cases had been seen, though nothing was fitted to them. Formation energies were checked only for 8 interstitial 3d metals in Si, and were 0.43 eV (16%) from measured ones on average, and mostly too low.", "formation_energies": "They are VASP's, all lowered by 0.04 eV, which is our DFT code's difference from it on single points at a charge of +1, each with its own elements. That is because VASP's PAW files here are lighter."}, "values": {"host_band_gap_in_HSE06_eV": 3.71, "stable_charges": [4, 2, 1, -1, -2], "further_charges_may_be_stable": true, "transition_levels": [{"charges": "+4/+2", "above_valence_band_eV": 1.11, "below_conduction_band_eV": 2.6}, {"charges": "+2/+1", "above_valence_band_eV": 1.84, "below_conduction_band_eV": 1.87}, {"charges": "+1/-1", "above_valence_band_eV": 2.69, "below_conduction_band_eV": 1.02}, {"charges": "-1/-2", "above_valence_band_eV": 2.87, "below_conduction_band_eV": 0.84}], "formation_energy_with_fermi_level_at_valence_band_top_eV": {"+5": -2.23, "+4": -2.62, "+3": -1.49, "+2": -0.41, "+1": 1.43, "0": 4.24, "-1": 6.82, "-2": 9.68, "-3": 14.33}, "formation_energy_with_fermi_level_in_mid_gap_eV": 3.28, "growth_for_these_energies": {"favours_the_defect": "most", "chemical_potentials_from_elements_at_0_K_eV": {"Ru": 0.0}, "in_equilibrium_with": ["elemental Ru"]}, "unpaired_electrons": {"+4": 0, "+2": null, "+1": 1, "-1": 1, "-2": 0}, "capture_of_a_carrier": {"charge_before": 2, "captures": "electron", "zero_phonon_line_eV": 1.87, "relaxation_energy_eV": 0.98, "mean_phonon_energy_meV": 54, "huang_rhys_factor": 18.3, "classical_barrier_to_nonradiative_capture_eV": 0.2, "emission_peak_if_radiative_eV": 0.89, "emission_width_at_300_K_eV": 0.61}}, "bader_charges": {"method": "Bader's partition of r²SCAN's density in our DFT code, on VASP's structures and spins, in units of e. They are usually much smaller than formal charges.", "by_the_cell's_charge": {"+4": {"guest": 1.15, "nearest_neighbours": [{"element": "N", "count": 4, "mean_charge": -1.95, "in_the_perfect_crystal": -2.3}]}, "+2": {"guest": 0.68, "nearest_neighbours": [{"element": "N", "count": 3, "mean_charge": -2.09, "in_the_perfect_crystal": -2.24}]}, "+1": {"guest": 0.27, "nearest_neighbours": [{"element": "N", "count": 3, "mean_charge": -2.13, "in_the_perfect_crystal": -2.24}]}, "−1": {"guest": -1.0, "nearest_neighbours": [{"element": "Al", "count": 1, "mean_charge": 2.39, "in_the_perfect_crystal": 2.47}, {"element": "N", "count": 2, "mean_charge": -2.2, "in_the_perfect_crystal": -2.41}]}, "−2": {"guest": -1.45, "nearest_neighbours": [{"element": "Y", "count": 1, "mean_charge": 1.85, "in_the_perfect_crystal": 1.93}, {"element": "Al", "count": 3, "mean_charge": 2.38, "in_the_perfect_crystal": 2.47}, {"element": "N", "count": 2, "mean_charge": -2.26, "in_the_perfect_crystal": -2.41}]}}}, "second_code": {"method": "Our DFT code repeated the stable states in r²SCAN as single points on VASP's structures and spins, with its own PAW files and its own energies of the elements. It then searched each for a lower electronic state, with the spin free and the atoms held. The structures, the band edges, any change in a larger supercell and any hydrogen-like estimate are taken from the first calculation, so those aren't checked.", "levels_above_valence_band": {"(+4/+2)": {"VASP_eV": 1.11, "dft_eV": 1.15, "difference_as_percent_of_the_gap": 1.1}, "(+2/+1)": {"VASP_eV": 1.84, "dft_eV": 1.83, "difference_as_percent_of_the_gap": -0.4}, "(+1/−1)": {"VASP_eV": 2.69, "dft_eV": 2.69, "difference_as_percent_of_the_gap": -0.2}, "(−1/−2)": {"VASP_eV": 2.87, "dft_eV": 2.88, "difference_as_percent_of_the_gap": 0.4}}, "formation_energy_from_the_elements_in_mid_gap": {"VASP_eV": 3.33, "dft_eV": 3.28, "difference_as_percent": -1.4}, "search_by_charge": {"+4": "It found no state more than 0.05 eV lower.", "+2": "It found no state more than 0.05 eV lower.", "+1": "It found no state more than 0.05 eV lower.", "−1": "It found no state more than 0.05 eV lower.", "−2": "It found no state more than 0.05 eV lower."}}, "g0w0": {"method": "Our DFT code ran G₀W₀ from r²SCAN, without spin–orbit coupling, on the host's own cell, with a k-mesh of 4×3×4, and on the defect's closed shells, with the supercell's 72 sites and one k-point. A closed shell's quasiparticle gives the level with the atoms held, and our own code corrects that for the cell's size, taking its charge as a point. VASP's energy of the relaxation that follows is added where an electron leaves, and subtracted where one arrives. A level that takes several electrons at once is the mean of its steps. These levels weren't converged in the cell's size or checked against measurements, and a d or f level can depend strongly on the functional from which G₀W₀ starts.", "host's_gap_eV": 4.09, "levels": {"(+4/+2)": {"r²SCAN's_level_as_percent_of_HSE06's_gap": 30, "G₀W₀'s_level_above_its_valence_band_eV": 1.04, "as_percent_of_its_gap": 25, "steps": [{"from_charge": 4, "to_charge": 3, "G₀W₀'s_level_with_the_atoms_held_eV": 1.21, "r²SCAN's_relaxation_energy_in_the_first_supercell_eV": 0.75, "change_in_a_larger_supercell_eV": 0.58}, {"from_charge": 2, "to_charge": 3, "G₀W₀'s_level_with_the_atoms_held_eV": 0.66, "r²SCAN's_relaxation_energy_in_the_first_supercell_eV": 0.56, "change_in_a_larger_supercell_eV": -0.19}]}, "(+2/+1)": {"r²SCAN's_level_as_percent_of_HSE06's_gap": 50, "G₀W₀'s_level_above_its_valence_band_eV": 1.87, "as_percent_of_its_gap": 46, "steps": [{"from_charge": 2, "to_charge": 1, "G₀W₀'s_level_with_the_atoms_held_eV": 2.91, "change_in_a_larger_supercell_eV": -0.22}]}, "(−1/−2)": {"r²SCAN's_level_as_percent_of_HSE06's_gap": 77, "G₀W₀'s_level_above_its_valence_band_eV": 2.98, "as_percent_of_its_gap": 73, "steps": [{"from_charge": -2, "to_charge": -1, "G₀W₀'s_level_with_the_atoms_held_eV": 2.21, "r²SCAN's_relaxation_energy_in_the_first_supercell_eV": 0.62, "change_in_a_larger_supercell_eV": 0.14}]}}}}, "HSE06": {"method": {"name": "HSE06 supercell at one k-point, with the atoms relaxed from where r²SCAN left them after a search in PBEsol, and also from where the other hybrid did, and from the structures that were supplied afterwards, and corrected for its size, with r²SCAN's changes of energy in a larger supercell of 144 atoms", "program": "Our DFT code, after the semilocal runs in VASP 6.6.1, with our own scripts for the search, the relaxations and the size correction", "known_error": "As it's run here, against 9 measured levels of interstitials (all in Si or Ge), this method was 0.13 eV off on average, or 12% of the gap (28% at worst), where guessing mid-gap is 26% off. Any that it didn't find in the gap (2) count as at its edge. That missed our pass mark, since it lacked over a fifth of the levels. It gave no value for 1 more. As it's run here, against 33 measured levels of 4d and 5d metals on a site (21 in Si or Ge), this method was 0.12 eV off on average, or 10% of the gap (32% at worst), and mostly too high, where guessing mid-gap is 26% off. Any that it didn't find in the gap (6) count as at its edge. That passed our mark. The tests of the method as it's run here weren't blind: the calculation, and our rules for which values count, were refined after results on those cases had been seen, though nothing was fitted to them."}, "values": {"host_band_gap_eV": 3.73, "stable_charges": [4, 2, 1, -1, -2], "further_charges_may_be_stable": true, "transition_levels": [{"charges": "+4/+2", "above_valence_band_eV": 0.98, "below_conduction_band_eV": 2.75}, {"charges": "+2/+1", "above_valence_band_eV": 1.8, "below_conduction_band_eV": 1.93}, {"charges": "+1/-1", "above_valence_band_eV": 2.72, "below_conduction_band_eV": 1.01}, {"charges": "-1/-2", "above_valence_band_eV": 2.89, "below_conduction_band_eV": 0.84}], "capture_of_a_carrier": {"charge_before": 2, "captures": "electron", "zero_phonon_line_eV": 1.93, "relaxation_energy_eV": 1.01, "mean_phonon_energy_meV": 57, "huang_rhys_factor": 17.7, "classical_barrier_to_nonradiative_capture_eV": 0.21, "emission_peak_if_radiative_eV": 0.92, "emission_width_at_300_K_eV": 0.63}}}, "DD-RSH-CAM": {"method": {"name": "DD-RSH-CAM supercell at one k-point, with the atoms relaxed from where r²SCAN left them after a search in PBEsol, and also from where the other hybrid did, and from the structures that were supplied afterwards, and corrected for its size, with r²SCAN's changes of energy in a larger supercell of 144 atoms", "program": "Our DFT code, after the semilocal runs in VASP 6.6.1, with our own scripts for the search, the relaxations and the size correction", "known_error": "As it's run here, against 9 measured levels of interstitials (all in Si or Ge), this method was 0.23 eV off on average, or 20% of the gap (54% at worst), and mostly too high, where guessing mid-gap is 26% off. Any that it didn't find in the gap (2) count as at its edge. That missed our pass mark, since it lacked over a fifth of the levels. It gave no value for 1 more. As it's run here, against 31 measured levels of 4d and 5d metals on a site (21 in Si or Ge), this method was 0.17 eV off on average, or 13% of the gap (32% at worst), and mostly too high, where guessing mid-gap is 25% off. Any that it didn't find in the gap (6) count as at its edge. That passed our mark. It gave no value for 2 more. The tests of the method as it's run here weren't blind: the calculation, and our rules for which values count, were refined after results on those cases had been seen, though nothing was fitted to them."}, "values": {"host_band_gap_eV": 4.26, "stable_charges": [4, 3, 2, 1, -1, -2], "further_charges_may_be_stable": true, "transition_levels": [{"charges": "+4/+3", "above_valence_band_eV": 1.33, "below_conduction_band_eV": 2.93}, {"charges": "+3/+2", "above_valence_band_eV": 1.42, "below_conduction_band_eV": 2.84}, {"charges": "+2/+1", "above_valence_band_eV": 2.19, "below_conduction_band_eV": 2.07}, {"charges": "+1/-1", "above_valence_band_eV": 3.16, "below_conduction_band_eV": 1.1}, {"charges": "-1/-2", "above_valence_band_eV": 3.51, "below_conduction_band_eV": 0.75}], "capture_of_a_carrier": {"charge_before": 1, "captures": "hole", "zero_phonon_line_eV": 2.19, "relaxation_energy_eV": 1.09, "mean_phonon_energy_meV": 59, "huang_rhys_factor": 18.4, "classical_barrier_to_nonradiative_capture_eV": 0.28, "emission_peak_if_radiative_eV": 1.1, "emission_width_at_300_K_eV": 0.66}}}}, "formation_energy_from_the_elements_in_mid_gap": {"about": "The guest comes from its element at 0 K, and any atom that it replaces returns to its own, so no compound limits their chemical potentials. The Fermi level is in the middle of HSE06's gap, and each method has its own lowest charge there. The elements have r²SCAN's structures and magnetic orders in each method, but for weak moments and moves worth under 0.05 eV, and any change that r²SCAN found in a larger supercell is added in each, unless the notes on HSE06 say otherwise. Unless it's noted otherwise, the r²SCAN and rev-vdW-DF2 values are VASP's, shifted by our DFT code's difference from it on single points in r²SCAN. The HSE06 value comes from the same code and supercells as its levels, with no dispersion forces. The rev-vdW-DF2 value comes from single points in VASP on r²SCAN's structures and spins, at each charge within 0.5 eV of the lowest in r²SCAN. HSE06's and rev-vdW-DF2's formation energies haven't been checked against measurements. The charge in mid-gap is +1 in r²SCAN, +1 in HSE06, +2 in rev-vdW-DF2. HSE06's value rests on elemental Ru, and a hybrid is poorly suited to a metal with partly filled d bands.", "r²SCAN": {"program": "VASP, shifted towards our DFT code", "charge": 1, "energy_eV": 3.28}, "HSE06": {"program": "our DFT code", "charge": 1, "energy_eV": 2.7, "by_charge_with_fermi_level_at_valence_band_top_eV": {"+4": -2.93, "+2": -0.97, "+1": 0.84, "−1": 6.28, "−2": 9.16}}, "rev-vdW-DF2": {"program": "VASP, shifted towards our DFT code", "charge": 2, "energy_eV": 3.8}, "agreement": {"on_the_sign": "they agree", "spread_eV": 1.1, "spread_as_percent_of_the_mean_size": 34}}, "explaining_quantities": {"about": "These are for the first supercell, and the charges that came out stable, except those whose energy is only an estimate. Each functional relaxes from the last one's structure, and stops once it's predicted to gain under 8 meV more (16 in r²SCAN, after its first step), so distances may be a few hundredths of an Å off its own minimum, or still the last one's. One k-point can split bonds that should be equal, by as much as 6% for a soft centre in a narrow gap, and so a splitting of that size doesn't show a real distortion. A guest's move off its site may be false too. Orbitals are Kohn–Sham ones at the supercell's one k-point, which misses the band edges, and count from that functional's own valence-band top with no correction for the cell's charge, so they aren't transition levels. The nearest atoms needn't all be bonded.", "host_band_edges_on_r²SCAN's_structure_with_the_mean_potentials_aligned": {"r²SCAN": {"valence_band_top_eV": 0.0, "conduction_band_bottom_eV": 2.99}, "HSE06": {"valence_band_top_eV": -0.67, "conduction_band_bottom_eV": 3.04}}, "host_static_permittivity_in_r²SCAN_principal_values": [9.7, 9.8, 11.6], "r²SCAN": {"moments_and_shares": "within VASP's atomic spheres", "by_charge": {"+4": {"nearest_atoms_Å": {"N": [1.9, 1.9, 1.92, 2.18]}, "largest_move_of_a_host_atom_Å": 2.21, "the_cell's_moment_μB": 0, "highest_filled_orbital": {"eV": 0.26, "percent_on_the_guest": 55}, "lowest_empty_orbital": {"eV": 1.41, "percent_on_the_guest": 60}}, "+2": {"is_settled": false, "nearest_atoms_Å": {"N": [1.95, 2.09, 2.09, 2.45]}, "largest_move_of_a_host_atom_Å": 2.21, "the_cell's_moment_μB": 0, "highest_filled_orbital": {"eV": 1.19, "percent_on_the_guest": 61}, "lowest_empty_orbital": {"eV": 2.43, "percent_on_the_guest": 68}}, "+1": {"nearest_atoms_Å": {"N": [1.94, 2.11, 2.11], "Al": [2.5]}, "largest_move_of_a_host_atom_Å": 2.06, "the_cell's_moment_μB": 1, "moment_on_the_guest_μB": 0.81, "highest_filled_orbital": {"eV": 1.53, "percent_on_the_guest": 59}, "lowest_empty_orbital": {"eV": 2.62, "percent_on_the_guest": 63}}, "-1": {"nearest_atoms_Å": {"N": [2.05, 2.16], "Al": [2.31, 2.54]}, "largest_move_of_a_host_atom_Å": 0.85, "the_cell's_moment_μB": 1, "moment_on_the_guest_μB": 0.85, "highest_filled_orbital": {"eV": 0.92, "percent_on_the_guest": 66}, "lowest_empty_orbital": {"eV": 1.82, "percent_on_the_guest": 76}}, "-2": {"nearest_atoms_Å": {"N": [2.19, 2.24, 2.67], "Al": [2.33, 2.51, 2.52], "Y": [2.66]}, "largest_move_of_a_host_atom_Å": 0.93, "the_cell's_moment_μB": 0, "highest_filled_orbital": {"eV": 1.26, "percent_on_the_guest": 75}, "lowest_empty_orbital": {"eV": 3.12, "percent_on_the_guest": 32}}}}, "HSE06": {"moments_and_shares": "Hirshfeld's and Voronoi's, in our DFT code", "by_charge": {"+4": {"nearest_atoms_Å": {"N": [1.88, 1.88, 1.9, 2.15]}, "largest_move_of_a_host_atom_Å": 2.22, "the_cell's_moment_μB": 0, "highest_filled_orbital": {"eV": 0.22, "percent_on_the_guest": 38}, "lowest_empty_orbital": {"eV": 2.53, "percent_on_the_guest": 46}}, "+2": {"nearest_atoms_Å": {"N": [1.93, 2.07, 2.07, 2.45]}, "largest_move_of_a_host_atom_Å": 2.21, "the_cell's_moment_μB": 0, "highest_filled_orbital": {"eV": 1.24, "percent_on_the_guest": 47}, "lowest_empty_orbital": {"eV": 3.56, "percent_on_the_guest": 47}}, "+1": {"nearest_atoms_Å": {"N": [1.93, 2.09, 2.09], "Al": [2.51]}, "largest_move_of_a_host_atom_Å": 2.07, "the_cell's_moment_μB": 1, "moment_on_the_guest_μB": 0.77, "highest_filled_orbital": {"eV": 1.7, "percent_on_the_guest": 40}, "lowest_empty_orbital": {"eV": 3.77, "percent_on_the_guest": 46}}, "-1": {"nearest_atoms_Å": {"N": [2.06, 2.16], "Al": [2.35, 2.58]}, "largest_move_of_a_host_atom_Å": 1.38, "the_cell's_moment_μB": 1, "moment_on_the_guest_μB": 0.84, "highest_filled_orbital": {"eV": 1.08, "percent_on_the_guest": 47}, "lowest_empty_orbital": {"eV": 3.08, "percent_on_the_guest": 58}}, "-2": {"nearest_atoms_Å": {"N": [2.14, 2.24], "Al": [2.34, 2.54, 2.59]}, "largest_move_of_a_host_atom_Å": 1.27, "the_cell's_moment_μB": 0, "highest_filled_orbital": {"eV": 1.28, "percent_on_the_guest": 61}, "lowest_empty_orbital": {"eV": 3.73, "percent_on_the_guest": 21}}}}, "DD-RSH-CAM": {"moments_and_shares": "Hirshfeld's and Voronoi's, in our DFT code", "by_charge": {"+4": {"nearest_atoms_Å": {"N": [1.87, 1.87, 1.89, 2.14]}, "largest_move_of_a_host_atom_Å": 2.24, "the_cell's_moment_μB": 0, "highest_filled_orbital": {"eV": 0.09, "percent_on_the_guest": 33}, "lowest_empty_orbital": {"eV": 3.39, "percent_on_the_guest": 44}}, "+3": {"nearest_atoms_Å": {"N": [1.92, 1.97, 1.97, 2.35]}, "largest_move_of_a_host_atom_Å": 2.19, "the_cell's_moment_μB": 1, "moment_on_the_guest_μB": 0.73, "highest_filled_orbital": {"eV": 0.55, "percent_on_the_guest": 33}, "lowest_empty_orbital": {"eV": 3.73, "percent_on_the_guest": 43}}, "+2": {"nearest_atoms_Å": {"N": [1.94, 2.07, 2.07, 2.48]}, "largest_move_of_a_host_atom_Å": 2.21, "the_cell's_moment_μB": 0, "highest_filled_orbital": {"eV": 1.2, "percent_on_the_guest": 45}, "lowest_empty_orbital": {"eV": 4.43, "percent_on_the_guest": 43}}, "+1": {"nearest_atoms_Å": {"N": [1.93, 2.1, 2.1], "Al": [2.51]}, "largest_move_of_a_host_atom_Å": 2.05, "the_cell's_moment_μB": 1, "moment_on_the_guest_μB": 0.81, "highest_filled_orbital": {"eV": 1.71, "percent_on_the_guest": 46}, "lowest_empty_orbital": {"eV": 4.6, "percent_on_the_guest": 44}}, "-1": {"nearest_atoms_Å": {"N": [2.06, 2.17], "Al": [2.34, 2.57]}, "largest_move_of_a_host_atom_Å": 1.37, "the_cell's_moment_μB": 1, "moment_on_the_guest_μB": 0.96, "highest_filled_orbital": {"eV": 1.29, "percent_on_the_guest": 44}, "lowest_empty_orbital": {"eV": 4.11, "percent_on_the_guest": 48}}, "-2": {"nearest_atoms_Å": {"N": [2.14, 2.24], "Al": [2.33, 2.55, 2.62]}, "largest_move_of_a_host_atom_Å": 1.25, "the_cell's_moment_μB": 0, "highest_filled_orbital": {"eV": 1.31, "percent_on_the_guest": 49}, "lowest_empty_orbital": {"eV": 4.42, "percent_on_the_guest": 20}}}}}, "structure": {"host": {"relaxed_in": "r²SCAN", "relaxed_by": "our DFT code", "cell": {"a": 11.845, "b": 3.271, "c": 5.736, "beta": 118.34}, "sites": [["Y", "2a", 0, 0, 0], ["Al", "2a", 0.2359, 0, 0.8852], ["Al", "2a", 0.4979, 0, 0.4855], ["Al", "2a", 0.7508, 0, 0.414], ["N", "2a", 0.053, 0, 0.6809], ["N", "2a", 0.3036, 0, 0.2896], ["N", "2a", 0.5731, 0, 0.2669], ["N", "2a", 0.7878, 0, 0.784]], "starting_structure": "an ordered model of a disordered alloy, made by putting other elements into a structure from the Materials Project or the Crystallography Open Database and relaxing it with the learned potential PET-OMat"}, "defect_in_r²SCAN": {"supercell_vectors_Å": [[0.0, -9.812, 0.0], [9.133, 0.0, 5.029], [-8.634, -4.906, 5.067]], "the_16_nearest_atoms_from_the_guest_by_charge_Å": {"+4": [["N", -0.48, 1.45, 1.12], ["N", -0.48, -1.46, 1.12], ["N", 0.63, -0.01, -1.81], ["N", 1.91, 0.0, 1.06], ["Al", 2.4, 0.0, -1.0], ["Y", -2.65, 0.0, 1.01], ["Al", 1.33, 1.7, 1.86], ["Al", 1.33, -1.71, 1.86], ["N", -2.73, 0.0, -1.27], ["Al", 0.43, 1.68, -2.8], ["Al", 0.43, -1.69, -2.81], ["Y", -0.98, 3.16, -0.2], ["Y", -0.98, -3.17, -0.2], ["Al", -1.17, 1.69, 2.81], ["Al", -1.17, -1.69, 2.81], ["N", 0.55, 3.25, -1.76]], "+2, not settled": [["N", 1.01, 0.0, -1.67], ["N", -0.32, -1.4, 1.51], ["N", -0.32, 1.4, 1.51], ["N", -2.26, 0.0, -0.94], ["Y", -2.27, -0.01, 1.39], ["N", 2.32, 0.0, 1.36], ["Al", 2.66, 0.0, -0.68], ["Al", 1.49, 1.61, 2.05], ["Al", 1.49, -1.61, 2.05], ["Al", 0.79, 1.68, -2.52], ["Al", 0.79, -1.68, -2.52], ["Y", -0.59, -3.09, 0.12], ["Y", -0.58, 3.09, 0.12], ["Al", -1.81, 0.0, -2.82], ["N", 0.91, -3.26, -1.49], ["N", 0.91, 3.26, -1.49]], "+1": [["N", 0.84, 0.0, -1.75], ["N", -0.48, 1.4, 1.5], ["N", -0.48, -1.4, 1.5], ["Al", 2.41, 0.0, -0.64], ["N", 2.23, 0.0, 1.48], ["Y", -2.39, -0.01, 1.26], ["Al", 1.32, 1.59, 2.04], ["Al", 1.33, -1.6, 2.04], ["N", -2.77, 0.0, -1.01], ["Al", 0.57, 1.68, -2.54], ["Al", 0.57, -1.68, -2.54], ["Y", -0.78, 3.07, 0.1], ["Y", -0.78, -3.08, 0.1], ["Al", -2.08, 0.0, -2.81], ["N", 0.7, 3.27, -1.52], ["N", 0.7, -3.27, -1.52]], "-1": [["N", -0.47, 1.03, 1.71], ["N", 0.83, -0.37, -1.97], ["Al", -0.08, 1.38, -1.85], ["Al", -1.62, -0.59, 1.86], ["Al", -0.09, -1.98, -1.68], ["Y", 2.68, -0.42, -0.51], ["N", -0.46, -2.11, 1.77], ["Al", 1.53, 1.12, 2.05], ["Y", -2.91, 1.09, -0.56], ["Al", 1.43, -2.07, 2.04], ["N", 2.94, 1.18, 0.86], ["N", -3.18, -0.52, 0.87], ["N", -1.8, 1.27, -2.54], ["Al", -1.41, 2.76, 1.68], ["N", 1.75, -0.46, 3.02], ["N", 2.84, -2.08, 0.82]], "-2": [["N", -0.51, 1.17, 1.77], ["N", 0.8, -0.24, -2.08], ["Al", -0.12, 1.44, -1.83], ["Al", -0.13, -1.83, -1.71], ["Al", -1.68, -0.42, 1.82], ["Y", 2.57, -0.32, -0.58], ["N", -0.5, -1.95, 1.75], ["Al", 1.46, 1.22, 1.97], ["Al", 1.41, -1.92, 1.97], ["Y", -2.9, 1.2, -0.62], ["N", 2.92, 1.29, 0.8], ["N", -3.23, -0.38, 0.83], ["N", -1.81, 1.37, -2.61], ["N", 1.73, -0.35, 2.98], ["N", 2.84, -1.97, 0.78], ["Al", -1.46, 2.86, 1.64]]}}}, "notes": {"on all the methods": ["Charges from +5 to −3 were calculated, in a supercell of 72 atoms whose images lie 9.8 Å apart. There, at one mean-value k-point, away from Γ, VASP relaxed 247 defect structures with PBEsol, and then, with r²SCAN, the best at each charge that the defect held. A relaxation stops, often at its first step in the second functional, once it is predicted to gain under 4 meV more in the first or 8 meV in the second (16 after its first step), and that gain is counted. One that runs out of steps may have up to 50 meV left. The size correction (after Kumagai and Oba) uses a static permittivity of 9.7 to 11.6 by axis. Of the structures in PBEsol, 96 began from random places, at charges of +5, +4, +3, +2, 0, −1, −2 and −3, and five of these came to no usable end. Where PBEsol left other forms near the best there, the lowest few were relaxed in r²SCAN too. Last, 18 in PBEsol began from the best structure of a nearby charge, which led to a lower state at a charge of +1. That stage, with its finds carried to nearby charges, lowered the first supercell's own state by 0.73 eV at +5, 1.22 eV at +4, 1.19 eV at +3 and 0.87 eV at +1. Since the first supercell's size can decide between close structures, four more of them, at charges of +2, 0, −1 and −2, were relaxed in r²SCAN in a larger one too. For the charge +2 such a structure lies 0.25 eV (7% of HSE06's gap) below the earlier choice there, and 0.33 eV below it in the first supercell. It takes that one's place in both cells. Unless it was supplied later, a structure that was replaced didn't go on to the hybrids, in which it could be the lower. After all that, two more structures were supplied, since other runs of ours suggested a lower state or a further stable charge. At −1 and −2 there were two from an earlier pass of this study, which only a hybrid had reached. Each was relaxed in r²SCAN in the first supercell and, if it was sound there, in the larger one, which decides. At −1 and −2 it gave no clearly lower state that is counted in r²SCAN.", "But for what was supplied, only its likeliest places and some random ones were calculated, so a lower one may have been missed.", "A guest that takes a host atom's site, and leaves that atom between the others, can count as this defect too, but the search often misses such forms. The values aren't compared with those of the two as separate defects, which may cost less.", "At a charge of +2 it has in effect taken one Y's site in the first supercell, so the atom without a site is the host's.", "At a charge of −3 the larger supercell changed the energy by far more than is usual, so the two cells may have relaxed to different structures, and the energies and levels there are less sure.", "Only the nearest neighbours are listed, so longer bonds may be left out.", "Every value leaves out spin–orbit coupling, which in r²SCAN hardly changes the host's gap.", "The host was relaxed with its symmetry kept. On a coarser k-mesh that both codes took, VASP's gap with the supercell's PAW files differs from our DFT code's in HSE06 by −0.021 eV (−0.6%), and in DD-RSH-CAM by −0.032 eV (−0.8%).", "DD-RSH-CAM's share of exact exchange comes from the electronic permittivity in r²SCAN, and wasn't made self-consistent. Fitted to the screening in the random-phase approximation on r²SCAN's bands, its inverse range is 1.39 Å⁻¹.", "The search can still miss a lower structure. In 91 settled defects of a random sample, twelve further random starting structures at each charge that they held lowered the least energy at some Fermi level by over 0.1 eV in 11, in r²SCAN's first supercell. The median of those falls was 0.4 eV (17% of the gap), and the largest 1.9 eV. Counting unstable charges too, 27 of 424 states fell by over 0.1 eV. This record's values include no such further random structures.", "To scale any error here, 0.1 eV is 2.7% of this crystal's gap in HSE06. The tests and other runs of ours that the methods' notes cite mostly used earlier builds of the programs."], "on r²SCAN": ["Aligned by the mean electrostatic potential, HSE06's valence-band top lies 0.67 eV below r²SCAN's, and its conduction-band bottom 0.05 eV above r²SCAN's, whose gap is 2.99 eV with the supercell's settings. Unless it is said below, a deep level stays put while those edges move, so its depth changes by that edge's shift.", "With r²SCAN, VASP also relaxed the states that are stable or nearly so in a larger supercell, of 144 atoms whose images lie 12.4 Å apart, and corrected them likewise. That changed their energies by −0.41 eV at +4, +0.18 eV at +3, −0.01 eV at +2, −0.23 eV at +1, +0.12 eV at 0, +0.42 eV at −1, +0.56 eV at −2 and +1.99 eV at −3. The results include those changes, while the structures are the first cell's. Any other charge takes the change of the nearest one that was repeated, or of that one's earlier structure where the larger cell chose another. Counting from the valence-band top, and with the structures that the larger cell chose, the first cell alone gave (+4/+3) at 0.55 eV; (+3/+2) at 1.26 eV; (+2/+1) at 2.06 eV; (+1/−1) at 2.37 eV; (−1/−2) at 2.72 eV; (−2/−3) at 3.22 eV. A still larger cell might move (+4/+2), (+2/+1), (+1/−1) and (−1/−2) by up to as much again, either way.", "The level (+4/+2) takes more than one electron at once, but there the charge +3 lies 0.03 eV higher, so near that a negative U isn't shown. The level (+1/−1) takes more than one electron at once (negative U), and there the charge 0 lies 0.12 eV higher.", "At a charge of +2, it has 3 N at 1.95 to 2.09 Å, and one Y atom has moved 2.2 Å away from it. At a charge of +1, with one unpaired electron and 79% of the atoms' spin on one Ru, it has 3 N at 1.94 to 2.11 Å, and one Y atom has moved 2.1 Å away from it. At a charge of +4, it has 4 N at 1.90 to 2.18 Å, and one Y atom has moved 2.2 Å away from it. At a charge of −1, with one unpaired electron and 80% of the atoms' spin on one Ru, it has 2 N at 2.05 to 2.16 Å and 1 Al at 2.31 Å, and 2 N atoms have moved 0.8 Å off their sites. At a charge of −2, it has 2 N at 2.19 to 2.24 Å, 3 Al at 2.33 to 2.52 Å and 1 Y at 2.66 Å, and 2 N atoms have moved 0.9 Å off their sites.", "At a charge of +2 the defect can capture an electron from the conduction-band bottom, which frees 1.87 eV. The atoms then move, by 3.1 amu^½ Å in mass-weighted distance, and give 0.98 eV to phonons, so the emission peaks at 0.89 eV. That relaxation includes its change of +0.16 eV from the first supercell to the larger one in r²SCAN, since that cell changed the two charges' energies unequally. Of the first supercell's 0.82 eV, 0.18 eV is the correction for the cell's size, mostly for the ions' polarisation beyond it. The motion and its forces are only those within the cell. By the forces that set off that motion, the phonons' mean energy is 54 meV, and so the Huang–Rhys factor is 18. That makes the band 0.54 eV wide at half its height in the cold, and 0.61 eV at 300 K. The two states' parabolas cross 0.20 eV up, which is the classical barrier to capture without light. Any error in HSE06's gap passes into these energies. Stiff modes rule the phonons' mean energy, so the Huang–Rhys factor is a lower bound. This isn't the light of a transition within Ru's own d or f shells, which wasn't calculated. In our tests of an earlier version of this method in GaN, emission peaks were 0.15 to 0.9 eV too low, or 4 to 26% of its gap.", "At a charge of +4 at least one starting structure didn't settle, or moved atoms too far out for this cell, and is left out. Where Ru has a partly filled d or f shell, its levels are less sure, since r²SCAN misplaces such a shell. The spin isn't settled, since in the first supercell, with two unpaired electrons the charge of +2 lies only about 0.13 eV higher than with none. The study stops at a charge of +5, though the defect may have more electrons to lose. So a level may be missing, and the formation energy too high where the Fermi level is low. Runs beyond it were made, but some didn't settle or moved atoms too far out for this cell. The study stops at a charge of −3, though the defect may have room for more electrons. So a level may be missing, and the formation energy too high where the Fermi level is high. Runs beyond it were made, but some didn't settle or moved atoms too far out for this cell.", "With the Fermi level less than 0.66 eV above the valence-band top its energy is below zero, so it would form until it had pushed the Fermi level back.", "The size correction reaches 5.6 eV in the first supercell, so the energy at a charge of +5, +4 and +3 is less sure. HSE06 often makes so wide a gap too narrow, by a few tenths of an eV or, in the widest, by over 2 eV, so levels may lie further from one edge or both than is given, and one just inside the true gap may be missed. The edges' error also passes into the formation energies of charged states, and of those with a shallow or localised carrier.", "The chemical potentials rest on energies at 0 K in r²SCAN, by our DFT code, of the elements, the host and any competing phases, each relaxed within its symmetry and searched for lower magnetic states in small cells. Those phases were picked from lists of known and predicted crystals by earlier calculations and learned potentials' estimates, so one may have been missed. Unmeasured cells that seem to be only the host with a little of the guest weren't counted.", "At a charge of +1 and +4 it has pushed one Y so far that it may have taken that atom's site, and left that atom as the interstitial. The two may then cost less apart."], "on HSE06": ["Our DFT code then relaxed the perfect cell and 17 of the defect's structures in HSE06, on the same lattice. The perfect cell's atoms moved by up to 0.01 Å, which gained 0.02 eV, and the defect's structures were given the same moves beforehand. The valence-band top and the gap of 3.73 eV are HSE06's by our DFT code for the crystal's own cell, whose atoms were relaxed likewise, but on a k-mesh and with its symmetry kept. That widened the gap by 0.02 eV.", "At each structure's end our DFT code searched for a lower electronic state, with the net spin free. The atoms were held in that search, so it can miss a state that is lower only once they have moved. For the states that count it found none more than 0.03 eV lower.", "At a charge of −1 the defect was also relaxed from the structure and spin that it has in DD-RSH-CAM, which gave the state that counts, whose gain on relaxing is from there. Last, this hybrid relaxed the defect straight from each supplied structure. At −1 and −2 that gave no clearly lower state that is counted.", "With r²SCAN, VASP also relaxed the states that are stable or nearly so in a larger supercell, of 144 atoms whose images lie 12.4 Å apart, and corrected them likewise. That changed their energies by −0.41 eV at +4, +0.18 eV at +3, −0.01 eV at +2, −0.23 eV at +1, +0.12 eV at 0, +0.42 eV at −1, +0.56 eV at −2 and +1.99 eV at −3. HSE06 wasn't run in that cell, and its energies at those charges are given the same changes. A still larger cell might move a level by up to as much again, either way. Any other charge takes the change of the nearest one that was repeated, or of that one's earlier structure where the larger cell chose another. But the hybrid's state takes +0.81 eV at −1 and +1.03 eV at −2 instead, which is r²SCAN's change for another of its structures or spins.", "As the Fermi level rises through the gap, the defect's charge goes from +4 to +2, then +1, then −1, then −2. (+4/+2) lies 0.98 eV above the valence-band top and 2.75 eV below the conduction-band bottom. It takes more than one electron at once, but there the charge +3 lies 0.03 eV higher, so near that a negative U isn't shown. (+2/+1) lies 1.80 eV above the valence-band top and 1.93 eV below the conduction-band bottom. (+1/−1) lies 2.72 eV above the valence-band top and 1.01 eV below the conduction-band bottom. It takes more than one electron at once (negative U), and there the charge 0 lies 0.14 eV higher. (−1/−2) lies 2.89 eV above the valence-band top and 0.84 eV below the conduction-band bottom.", "Counting from the valence-band top, the study from r²SCAN's energies, in HSE06's gap of 3.71 eV on r²SCAN's structure, has (+4/+2) at 1.11 eV; (+2/+1) at 1.84 eV; (+1/−1) at 2.69 eV; (−1/−2) at 2.87 eV.", "At a charge of +2, it has 3 N at 1.93 to 2.07 Å, and one Y atom has moved 2.2 Å away from it. At a charge of +1, with one unpaired electron and 75% of the atoms' spin on one Ru, it has 3 N at 1.93 to 2.09 Å, and one Y atom has moved 2.1 Å away from it. At a charge of +4, it has 4 N at 1.88 to 2.15 Å, and one Y atom has moved 2.2 Å away from it. At a charge of −1, with one unpaired electron and 77% of the atoms' spin on one Ru, it has 2 N at 2.06 to 2.16 Å and 1 Al at 2.35 Å, and one Al atom has moved 1.4 Å off its site. At a charge of −2, it has 2 N at 2.14 to 2.24 Å and 3 Al at 2.34 to 2.59 Å, and one Al atom has moved 1.3 Å off its site.", "The defect's own relaxation in HSE06 gained 0.06 eV at +5, 0.05 eV at +4, 0.03 eV at +3, 0.03 eV at +2, 0.03 eV at +1, 0.02 eV at 0, 0.02 eV at −1, 0.52 eV at −2 and 0.02 eV at −3.", "At a charge of +2 the defect can capture an electron from the conduction-band bottom, which frees 1.93 eV. The atoms then move, by 3.1 amu^½ Å in mass-weighted distance, and give 1.01 eV to phonons, so the emission peaks at 0.92 eV. That relaxation includes its change of +0.16 eV from the first supercell to the larger one in r²SCAN, since that cell changed the two charges' energies unequally. Of the first supercell's 0.85 eV, 0.16 eV is the correction for the cell's size, mostly for the ions' polarisation beyond it. The motion and its forces are only those within the cell. By the forces that set off that motion, the phonons' mean energy is 57 meV, and so the Huang–Rhys factor is 18. That makes the band 0.57 eV wide at half its height in the cold, and 0.63 eV at 300 K. The two states' parabolas cross 0.21 eV up, which is the classical barrier to capture without light. Any error in HSE06's gap passes into these energies. Stiff modes rule the phonons' mean energy, so the Huang–Rhys factor is a lower bound. This isn't the light of a transition within Ru's own d or f shells, which wasn't calculated. This hybrid's light, as it's calculated here, wasn't checked against measurement.", "At a charge of +4 at least one starting structure didn't settle, or moved atoms too far out for this cell, and is left out. Where Ru has a partly filled d or f shell, its levels are less sure, since its starting structures and spins come mostly from semilocal functionals, and a hybrid too can misplace such a shell. The study stops at a charge of +5, though the defect may have more electrons to lose. So a level may be missing where the Fermi level is low. Runs beyond it were made, but some didn't settle or moved atoms too far out for this cell. The study stops at a charge of −3, though the defect may have room for more electrons. So a level may be missing where the Fermi level is high. Runs beyond it were made, but some didn't settle or moved atoms too far out for this cell.", "HSE06 often makes so wide a gap too narrow, by a few tenths of an eV or, in the widest, by over 2 eV, so levels may lie further from one edge or both than is given, and one just inside the true gap may be missed.", "At a charge of +1 and +4 it has pushed one Y so far that it may have taken that atom's site, and left that atom as the interstitial. The two may then cost less apart."], "on DD-RSH-CAM": ["Our DFT code then relaxed the perfect cell and 17 of the defect's structures in DD-RSH-CAM, on the same lattice. The perfect cell's atoms moved by up to 0.01 Å, which gained 0.03 eV, and the defect's structures were given the same moves beforehand. The valence-band top and the gap of 4.26 eV are DD-RSH-CAM's by our DFT code for the crystal's own cell, whose atoms were relaxed likewise, but on a k-mesh and with its symmetry kept. That widened the gap by 0.04 eV. DD-RSH-CAM's share of exact exchange falls from 100% at short range to 20% at long range, which is the inverse of the crystal's electronic permittivity, and is half way between at 0.3 Å.", "At each structure's end our DFT code searched for a lower electronic state, with the net spin free. The atoms were held in that search, so it can miss a state that is lower only once they have moved. For the states that count it found none more than 0.03 eV lower.", "At a charge of −1 the defect was also relaxed from the structure and spin that it has in HSE06, which gave no clearly lower state that it holds tightly. Last, this hybrid relaxed the defect straight from each supplied structure. At −1 and −2 that gave no clearly lower state that is counted.", "With r²SCAN, VASP also relaxed the states that are stable or nearly so in a larger supercell, of 144 atoms whose images lie 12.4 Å apart, and corrected them likewise. That changed their energies by −0.41 eV at +4, +0.18 eV at +3, −0.01 eV at +2, −0.23 eV at +1, +0.12 eV at 0, +0.42 eV at −1, +0.56 eV at −2 and +1.99 eV at −3. DD-RSH-CAM wasn't run in that cell, and its energies at those charges are given the same changes. A still larger cell might move a level by up to as much again, either way. Any other charge takes the change of the nearest one that was repeated, or of that one's earlier structure where the larger cell chose another. But the hybrid's state takes +0.81 eV at −1 and +1.03 eV at −2 instead, which is r²SCAN's change for another of its structures or spins.", "As the Fermi level rises through the gap, the defect's charge goes from +4 to +3, then +2, then +1, then −1, then −2. (+4/+3) lies 1.33 eV above the valence-band top and 2.93 eV below the conduction-band bottom. (+3/+2) lies 1.42 eV above the valence-band top and 2.84 eV below the conduction-band bottom. (+2/+1) lies 2.19 eV above the valence-band top and 2.07 eV below the conduction-band bottom. (+1/−1) lies 3.16 eV above the valence-band top and 1.10 eV below the conduction-band bottom. It takes more than one electron at once (negative U), and there the charge 0 lies 0.12 eV higher. (−1/−2) lies 3.51 eV above the valence-band top and 0.75 eV below the conduction-band bottom.", "Counting from the valence-band top, the study from r²SCAN's energies, in HSE06's gap of 3.7 eV, has (+4/+2) at 1.11 eV; (+2/+1) at 1.84 eV; (+1/−1) at 2.69 eV; (−1/−2) at 2.87 eV. That puts (+4/+2) 2.60 eV, (+2/+1) 1.87 eV, (+1/−1) 1.02 eV and (−1/−2) 0.84 eV below HSE06's conduction-band bottom.", "At a charge of +2, it has 3 N at 1.94 to 2.07 Å, and one Y atom has moved 2.2 Å away from it. At a charge of +3, with one unpaired electron and 70% of the atoms' spin on one Ru, it has 3 N at 1.92 to 1.97 Å, and one Y atom has moved 2.2 Å away from it. At a charge of +1, with one unpaired electron and 77% of the atoms' spin on one Ru, it has 3 N at 1.93 to 2.10 Å, and one Y atom has moved 2.0 Å away from it. At a charge of +4, it has 4 N at 1.87 to 2.14 Å, and one Y atom has moved 2.2 Å away from it. At a charge of −1, with one unpaired electron and 78% of the atoms' spin on one Ru, it has 2 N at 2.06 to 2.17 Å and 1 Al at 2.34 Å, and one Al atom has moved 1.4 Å off its site.", "The defect's own relaxation in DD-RSH-CAM gained 0.11 eV at +5, 0.08 eV at +4, 0.05 eV at +3, 0.05 eV at +2, 0.05 eV at +1, 0.04 eV at 0, 0.64 eV at −1, 0.68 eV at −2 and 0.04 eV at −3.", "At a charge of +1 the defect can capture a hole from the valence-band top, which frees 2.19 eV. The atoms then move, by 3.0 amu^½ Å in mass-weighted distance, and give 1.09 eV to phonons, so the emission peaks at 1.10 eV. That relaxation includes its change of +0.12 eV from the first supercell to the larger one in r²SCAN, since that cell changed the two charges' energies unequally. Of the first supercell's 0.97 eV, 0.28 eV is the correction for the cell's size, mostly for the ions' polarisation beyond it. The motion and its forces are only those within the cell. By the forces that set off that motion, the phonons' mean energy is 59 meV, and so the Huang–Rhys factor is 18. That makes the band 0.60 eV wide at half its height in the cold, and 0.66 eV at 300 K. The two states' parabolas cross 0.28 eV up, which is the classical barrier to capture without light. Any error in DD-RSH-CAM's gap passes into these energies. Stiff modes rule the phonons' mean energy, so the Huang–Rhys factor is a lower bound. This isn't the light of a transition within Ru's own d or f shells, which wasn't calculated. This hybrid's light, as it's calculated here, wasn't checked against measurement.", "At a charge of +4 at least one starting structure didn't settle, or moved atoms too far out for this cell, and is left out. Where Ru has a partly filled d or f shell, its levels are less sure, since its starting structures and spins come mostly from semilocal functionals, and a hybrid too can misplace such a shell. The study stops at a charge of +5, though the defect may have more electrons to lose. So a level may be missing where the Fermi level is low. Runs beyond it were made, but some didn't settle or moved atoms too far out for this cell. The study stops at a charge of −3, though the defect may have room for more electrons. So a level may be missing where the Fermi level is high. Runs beyond it were made, but some didn't settle or moved atoms too far out for this cell.", "The charge +3 is stable by only 0.04 eV, which is within this method's error, so it may not be stable at all.", "At a charge of +3, +1 and +4 it has pushed one Y so far that it may have taken that atom's site, and left that atom as the interstitial. The two may then cost less apart."]}, "run_times": ["HSE06 single point, with a search for lower states, in our DFT code, 2 runs (72 to 73 atoms): 175 to 356 s each on 8 vCPUs (AMD EPYC).", "HSE06 relaxation, with a search for lower states, in our DFT code, 19 runs (72 to 73 atoms): 117 to 3,777 s each on 8 vCPUs (AMD EPYC, Intel Xeon).", "HSE06 band edges of the host in our DFT code (8 atoms): 15 s on 16 vCPUs (AMD EPYC).", "HSE06 relaxation of the host's own cell in our DFT code (8 atoms): 34 s on 8 vCPUs (AMD EPYC).", "HSE06 band edges of the host in our DFT code (8 atoms): 35 s on 8 vCPUs (Intel Xeon).", "DD-RSH-CAM single point, with a search for lower states, in our DFT code, 2 runs (72 to 73 atoms): 261 to 371 s each on 8 vCPUs (AMD EPYC).", "DD-RSH-CAM relaxation, with a search for lower states, in our DFT code, 19 runs (72 to 73 atoms): 179 to 6,236 s each on 8 vCPUs (AMD EPYC, Intel Xeon).", "DD-RSH-CAM band edges of the host in our DFT code (8 atoms): 25 s on 16 vCPUs (AMD EPYC).", "DD-RSH-CAM relaxation of the host's own cell in our DFT code (8 atoms): 42 s on 8 vCPUs (AMD EPYC).", "DD-RSH-CAM band edges of the host in our DFT code (8 atoms): 39 s on 8 vCPUs (AMD EPYC).", "HSE06 single point of a reference in our DFT code (2 atoms): 31 s on 8 vCPUs (AMD EPYC).", "r²SCAN single point, with a search for lower states, in our DFT code, 6 runs (72 to 73 atoms): 29 to 506 s each on 8 vCPUs (AMD EPYC, Intel Xeon).", "r²SCAN single point of a reference in our DFT code (2 atoms): 7 s on 8 vCPUs (AMD EPYC).", "G₀W₀ of the host in our DFT code (8 atoms): 34 s on 16 vCPUs (Intel Xeon).", "G₀W₀ of a doped supercell in our DFT code, 3 runs (73 atoms): 38 to 46 s each on 16 vCPUs (AMD EPYC, Intel Xeon)."]}